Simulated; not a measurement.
{"formula": "Ti16C5N3", "space_group": "Cm", "property": "Bader charges", "method": {"name": "r²SCAN, with Bader's analysis of the density", "program": "our DFT code", "known_error": "In our tests on over 100 crystals, our DFT code's and VASP's mean charges of an element differed by 0.01 e in the median, and by about 0.3 e at most, in perchlorates, where our DFT code's match a calculation with all the electrons."}, "notes": ["Sites are numbered by element in the order of the structure's list, and are given only where an element's atoms differ by 0.05 e or more.", "A Bader charge is not an oxidation state: in a salt it's usually smaller, and in an alloy it also counts how the atoms share the space.", "Our own script averages the atoms' charges, and gives any maximum of the density on a bond between two like atoms of a non-metal or metalloid to those atoms.", "Electrons between the atoms, as in an electride, count as an atom's unless the density has a maximum there."], "values": {"mean_charges_e": {"Ti": 1.08, "C": -2.29, "N": -1.95}, "charges_of_unlike_sites_e": {"Ti1": 1.16, "Ti2": 1.06, "Ti3": 1.01, "Ti4": 1.15, "Ti5": 1.13, "Ti6": 0.94, "Ti7": 1.03, "Ti8": 1.19, "Ti9": 1.11, "Ti10": 1.06, "Ti11": 1.04, "Ti12": 1.11, "C1": -2.4, "C2": -2.4, "C3": -2.24, "C4": -2.21}, "mean_basin_volumes_Å3": {"Ti": 12.7, "C": 14.2, "N": 11.7}}, "structure": {"cell": {"a": 10.431, "b": 6.018, "c": 9.84, "beta": 90.16}, "sites": [["Ti", "2a", 0, 0, 0], ["Ti", "2a", -0.0002, 0, 0.4978], ["Ti", "2a", 0.1615, 0, 0.2655], ["Ti", "2a", 0.3297, 0, 0.7732], ["Ti", "2a", 0.4913, 0, 0.0161], ["Ti", "2a", 0.5044, 0, 0.5119], ["Ti", "2a", 0.6624, 0, 0.2742], ["Ti", "2a", 0.8368, 0, 0.7599], ["Ti", "4b", 0.081, 0.2429, 0.7637], ["Ti", "4b", 0.2436, 0.2589, 0.5139], ["Ti", "4b", 0.2509, 0.2399, 0.0131], ["Ti", "4b", 0.4177, 0.254, 0.2626], ["C", "2a", 0.3285, 0, 0.1442], ["C", "2a", 0.6624, 0, 0.643], ["C", "2a", 0.8309, 0, 0.3875], ["C", "4b", 0.415, 0.2493, 0.8873], ["N", "2a", 0.1654, 0, 0.8873], ["N", "4b", 0.0815, 0.2503, 0.3872]], "relaxed_in": "r²SCAN", "starting_structure": "a calculated one from the Alexandria database"}, "ground_state": {"method": "r²SCAN", "program": "our DFT code", "energy_above_hull_meV_per_atom": 34, "magnetic_order": "none"}, "run_times": {"this_property": ["Our DFT code, r²SCAN single point with Bader charges (24 atoms, 320 k-points): 57 s on 16 vCPUs (AMD EPYC)."]}}